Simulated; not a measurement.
{"formula": "Ca4As3", "space_group": "Pbam", "property": "Bader charges", "method": {"name": "r²SCAN+rVV10, with Bader's analysis of the density", "program": "our DFT code", "known_error": "In our tests on over 100 crystals, our DFT code's and VASP's mean charges of an element differed by 0.01 e in the median, and by about 0.3 e at most, in perchlorates, where our DFT code's match a calculation with all the electrons."}, "notes": ["Sites are numbered by element in the order of the structure's list, and are given only where an element's atoms differ by 0.05 e or more.", "A Bader charge is not an oxidation state: in a salt it's usually smaller, and in an alloy it also counts how the atoms share the space.", "Our own script averages the atoms' charges, and gives any maximum of the density on a bond between two like atoms of a non-metal or metalloid to those atoms."], "caution": "The crystal's structure or ground state is in some doubt; see the notes after the results.", "structure": {"cell": {"a": 11.48, "b": 12.018, "c": 10.346}, "sites": [["Ca", "4e", 0, 0, 0.1852], ["Ca", "4g", 0.1014, 0.2929, 0], ["Ca", "4g", 0.2261, 0.5766, 0], ["Ca", "4h", 0.1247, 0.1365, 0.5], ["Ca", "8i", 0.0938, 0.7357, 0.2725], ["Ca", "8i", 0.1762, 0.4338, 0.3235], ["As", "4f", 0, 0.5, 0.1218], ["As", "4g", 0.1394, 0.8571, 0], ["As", "4h", 0.0388, 0.5975, 0.5], ["As", "4h", 0.1354, 0.8864, 0.5], ["As", "8i", 0.1631, 0.1763, 0.2335]], "relaxed_in": "r²SCAN+rVV10", "starting_structure": "a measured one from the Crystallography Open Database"}, "values": {"mean_charges_e": {"Ca": 1.39, "As": -1.86}, "charges_of_unlike_sites_e": {"As1": -1.48, "As2": -2.06, "As3": -1.43, "As4": -2.01, "As5": -2.08}, "mean_basin_volumes_Å3": {"Ca": 14.8, "As": 39.7}}, "ground_state": {"method": "r²SCAN+rVV10", "program": "our DFT code", "energy_above_hull_meV_per_atom": 0, "magnetic_order": "none"}, "notes_on_the_results": {"notes": ["The remaining notes are on the crystal's structure and ground state.", "An estimate puts this formula's other structure higher. It rests on a stored DFT result in ABINIT's r²SCAN, shifted by a fit to the scale of our DFT code's r²SCAN+rVV10. Only the shift depends on a structure that a learned potential relaxed.", "At its size, the gap in r²SCAN+rVV10 is typically 20 to 40% too narrow, by our tests, and can be under half the real one."]}, "run_times": {"this_property": ["Our DFT code, r²SCAN+rVV10 single point with Bader charges (56 atoms, 36 k-points): 82 s on 16 vCPUs (AMD EPYC)."]}}